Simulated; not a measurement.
{"formula": "PaPt6In", "space_group": "P4/mmm", "property": "plasma frequency and Fermi velocity", "method": {"name": "r²SCAN", "program": "The DFT code and BoltzTraP2 26.3.1", "known_error": "In our tests on 28 metals, its plasma frequencies missed the measured ones by 13% in the median and were mostly too high, most of all in the magnets Fe and FeSn, at 1.7 and 2.6 times the measured."}, "notes": ["BoltzTraP2 interpolated the bands from 160 irreducible k-points. The sums over the Fermi surface are at 300 K, without spin–orbit coupling. The plasma frequency is Drude's, unscreened. All electrons are taken to have one mean free path λ, which isn't calculated. Correlations that make electrons heavier are left out.", "In reality an actinide's 5f bands are much changed by spin–orbit coupling and by correlation, which are left out, so these figures are only a rough guide wherever those bands reach the Fermi level.", "The remaining notes are on the crystal's structure and ground state.", "Few compounds of Pa have been made, so a missing competing phase is likelier than usual.", "DFT can miss strong correlation in the 5f bands of protactinium, so the real states at the Fermi level may be quite different."], "structure": {"cell": {"a": 4.099, "c": 8.123}, "sites": [["Pa", "1a", 0, 0, 0], ["Pt", "1c", 0.5, 0.5, 0], ["Pt", "1d", 0.5, 0.5, 0.5], ["Pt", "4i", 0, 0.5, 0.249], ["In", "1b", 0, 0, 0.5]], "relaxed_in": "r²SCAN", "starting_structure": "a calculated one from the Alexandria database"}, "values": {"plasma_frequency_eV": 1.22, "rms_fermi_velocity_1e5_m_per_s": 4.3, "resistivity_times_mean_free_path_1e-16_ohm_m2": 149, "lowest_plasma_frequency_eV": 1.05, "highest_plasma_frequency_eV": 1.3, "resistivity_times_mean_free_path_along_best_axis_1e-16_ohm_m2": 130, "resistivity_times_mean_free_path_along_worst_axis_1e-16_ohm_m2": 213}, "ground_state": {"method": "r²SCAN", "program": "dft", "energy_above_hull_meV_per_atom": 0, "magnetic_order": "none"}, "notes_on_the_results": {"notes": ["The plasma frequency is 1.30 eV in the ab plane and 1.05 along c, with a root mean square of 1.22. On their own k-mesh, these sums have 0.052 states per eV and atom at the Fermi level.", "The resistivity times λ is 130 × 10⁻¹⁶ Ω m² in the ab plane and 213 along c, with a harmonic mean of 149."]}, "run_times": {"this_property": ["r²SCAN single point with band energies, 2 runs (8 atoms, 384 k-points): 7 s (bands at 65 k-points) and 8 s (bands at 160 k-points) on 4 vCPUs (AMD EPYC).", "r²SCAN single point with band energies (8 atoms, 384 k-points, bands at 320 k-points): 19 s on 16 vCPUs (Intel Xeon).", "BoltzTraP2, band interpolation and Boltzmann transport, 2 runs (8 atoms, 7 bands): 3 s (65 irreducible k-points) and 6 s (160 irreducible k-points) on 4 vCPUs (AMD EPYC).", "Together these used 6.7 vCPU-minutes."]}}